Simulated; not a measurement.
{"material": "amorphous Nb₀.₇Ta₀.₃O₂.₁₄N₀.₂₄ on 4H-SiC", "family": "amorphous insulators on GaN and silicon carbide", "design": {"channel": "4H-SiC", "host": "Nb", "guest": "Ta", "share": 0.3, "nitrogen": 0.1}, "what": "one periodic stack of amorphous Nb₀.₇Ta₀.₃O₂.₁₄N₀.₂₄ and 4H-SiC(0001), with two interfaces", "formula": "Nb19Ta8C120H24N7O69Si120", "method": "Quenched from the melt with the learned potential PET-MAD, and partly relaxed in r²SCAN with the channel's inner planes held. The barriers use this stack's line-up, HSE06 edges for the channel, and dielectric-dependent PBE0 edges for the vibrating glass. The channel is two mirrored halves, whose backs are capped with hydrogen and face each other across a gap.", "check_against_measurements": {"summary": "Barriers for holes were compared with 18 photoemission values from three groups, mostly of simple oxides on GaN. A change of insulator within one group's values was 0.63 eV off, against 1.03 eV for predicting no change, but among the metal oxides alone it was hardly better than predicting no change. Barriers for electrons failed the same check (1.6 eV off, no better than no change), and oxynitrides, the interface's own dipole and the other properties are unchecked.", "properties": {"barrier for holes": {"bar": "missed, with an error in a change of 0.63 eV, where 0.5 was allowed and predicting no change gives 1.03", "least_change_taken_as_resolved": "0.65 eV"}}, "failed": {"barrier for electrons": "an error in a change of 1.63 eV, against a bar of 0.50 and 1.60 for predicting no change"}}, "known_limit": "Against 12 measured cases on GaN and SiC, ten of this method's conduction edges were within about 0.8 eV, as often high as low. MgO's was about 3 eV too low, and that of an oxide of Al and Ti 1.5 eV too high. So a change in the barrier for electrons between insulators was no better than predicting none.", "caveats": ["By our own rule, a cell is partly crystallised if its cations' strongest Bragg peak is over half a perfect crystal's. Glassy ones have 0.15 to 0.4 of it, and some lie between.", "The hybrid's gaps of these glasses can miss those of real films by about 2 eV either way. Silica's is 9.9 eV against a measured 8.9 (Afanas'ev and Stesmans, 2000), and MgO's barriers on GaN are 2.3 eV for holes and 0.1 for electrons, against a measured 1.2 and 2.8 (Supardan and colleagues, 2019)."], "quench_ps": 14.1, "partly_crystallised": false, "strongest_bragg_peak_of_the_cations": 0.307, "barriers_ev": {"electrons": -0.137, "holes": 1.446}, "r2scan_gap_at_one_k_point_ev": 1.917, "largest_force_left_ev_angstrom": 0.066, "structure_from_learned_potential": {"lattice_angstrom": [[9.228, 5.328, 0.0], [-9.228, 5.328, 0.0], [0.0, 0.0, 45.911]], "sites_fractional": [["Si", 0.9999, 0.5013, 0.5969], ["Si", 0.1654, 0.8338, 0.5967], ["Si", 0.9975, 0.9997, 0.5969], ["Si", 0.1632, 0.3296, 0.597], ["Si", 0.3325, 0.6676, 0.5966], ["Si", 0.3288, 0.1592, 0.5991], ["Si", 0.4982, 0.501, 0.5982], ["Si", 0.6651, 0.8317, 0.5953], ["Si", 0.4943, 0.9979, 0.5985], ["Si", 0.6683, 0.3317, 0.5984], ["Si", 0.8324, 0.6703, 0.5962], ["Si", 0.8318, 0.1657, 0.5979], ["C", 0.1654, 0.6664, 0.5836], ["C", 0.3319, 0.9986, 0.5828], ["C", 0.1658, 0.1646, 0.5838], ["C", 0.3309, 0.4983, 0.5839], ["C", 0.4987, 0.8342, 0.5834], ["C", 0.4984, 0.3316, 0.5862], ["C", 0.6632, 0.664, 0.5825], ["C", 0.8321, 0.0004, 0.5832], ["C", 0.6641, 0.1639, 0.5844], ["C", 0.8324, 0.5008, 0.5839], ["C", 0.9999, 0.8351, 0.5829], ["C", 0.9981, 0.3331, 0.5835], ["Si", 0.1664, 0.6666, 0.5422], ["Si", 0.3333, 0.0, 0.5422], ["Si", 0.1667, 0.166, 0.5424], ["Si", 0.3329, 0.4996, 0.5424], ["Si", 0.4996, 0.834, 0.5422], ["Si", 0.4996, 0.3329, 0.5433], ["Si", 0.6657, 0.6657, 0.5418], ["Si", 0.8333, 0.0005, 0.5421], ["Si", 0.6659, 0.1658, 0.5427], ["Si", 0.833, 0.4999, 0.5424], ["Si", 0.0003, 0.8341, 0.542], ["Si", 0.9995, 0.3332, 0.5423], ["C", 0.1667, 0.5, 0.5285], ["C", 0.3333, 0.8333, 0.5285], ["C", 0.1667, 1.0, 0.5285], ["C", 0.3333, 0.3333, 0.5285], ["C", 0.5, 0.6667, 0.5285], ["C", 0.5, 0.1667, 0.5285], ["C", 0.6667, 0.5, 0.5285], ["C", 0.8333, 0.8333, 0.5285], ["C", 0.6667, 1.0, 0.5285], ["C", 0.8333, 0.3333, 0.5285], ["C", 0.0, 0.6667, 0.5285], ["C", 0.0, 0.1667, 0.5285], ["Si", 0.1667, 0.5, 0.4872], ["Si", 0.3333, 0.8333, 0.4872], ["Si", 0.1667, 1.0, 0.4872], ["Si", 0.3333, 0.3333, 0.4872], ["Si", 0.5, 0.6667, 0.4872], ["Si", 0.5, 0.1667, 0.4872], ["Si", 0.6667, 0.5, 0.4872], ["Si", 0.8333, 0.8333, 0.4872], ["Si", 0.6667, 1.0, 0.4872], ["Si", 0.8333, 0.3333, 0.4872], ["Si", 0.0, 0.6667, 0.4872], ["Si", 0.0, 0.1667, 0.4872], ["C", 0.1667, 0.6667, 0.4735], ["C", 0.3333, 0.0, 0.4735], ["C", 0.1667, 0.1667, 0.4735], ["C", 0.3333, 0.5, 0.4735], ["C", 0.5, 0.8333, 0.4735], ["C", 0.5, 0.3333, 0.4735], ["C", 0.6667, 0.6667, 0.4735], ["C", 0.8333, 0.0, 0.4735], ["C", 0.6667, 0.1667, 0.4735], ["C", 0.8333, 0.5, 0.4735], ["C", 0.0, 0.8333, 0.4735], ["C", 0.0, 0.3333, 0.4735], ["Si", 0.1667, 0.6667, 0.4324], ["Si", 0.3333, 0.0, 0.4324], ["Si", 0.1667, 0.1667, 0.4324], ["Si", 0.3333, 0.5, 0.4324], ["Si", 0.5, 0.8333, 0.4324], ["Si", 0.5, 0.3333, 0.4324], ["Si", 0.6667, 0.6667, 0.4324], ["Si", 0.8333, 0.0, 0.4324], ["Si", 0.6667, 0.1667, 0.4324], ["Si", 0.8333, 0.5, 0.4324], ["Si", 0.0, 0.8333, 0.4324], ["Si", 0.0, 0.3333, 0.4324], ["C", 1.0, 0.5, 0.4188], ["C", 0.1667, 0.8333, 0.4188], ["C", 0.0, 0.0, 0.4188], ["C", 0.1667, 0.3333, 0.4188], ["C", 0.3333, 0.6667, 0.4188], ["C", 0.3333, 0.1667, 0.4188], ["C", 0.5, 0.5, 0.4188], ["C", 0.6667, 0.8333, 0.4188], ["C", 0.5, 1.0, 0.4188], ["C", 0.6667, 0.3333, 0.4188], ["C", 0.8333, 0.6667, 0.4188], ["C", 0.8333, 0.1667, 0.4188], ["Si", 1.0, 0.5, 0.3775], ["Si", 0.1667, 0.8333, 0.3775], ["Si", 0.0, 0.0, 0.3775], ["Si", 0.1667, 0.3333, 0.3775], ["Si", 0.3333, 0.6667, 0.3775], ["Si", 0.3333, 0.1667, 0.3775], ["Si", 0.5, 0.5, 0.3775], ["Si", 0.6667, 0.8333, 0.3775], ["Si", 0.5, 1.0, 0.3775], ["Si", 0.6667, 0.3333, 0.3775], ["Si", 0.8333, 0.6667, 0.3775], ["Si", 0.8333, 0.1667, 0.3775], ["C", 0.1667, 0.6667, 0.3638], ["C", 0.3333, 0.0, 0.3638], ["C", 0.1667, 0.1667, 0.3638], ["C", 0.3333, 0.5, 0.3638], ["C", 0.5, 0.8333, 0.3638], ["C", 0.5, 0.3333, 0.3638], ["C", 0.6667, 0.6667, 0.3638], ["C", 0.8333, 0.0, 0.3638], ["C", 0.6667, 0.1667, 0.3638], ["C", 0.8333, 0.5, 0.3638], ["C", 0.0, 0.8333, 0.3638], ["C", 0.0, 0.3333, 0.3638], ["H", 0.1667, 0.6667, 0.3405], ["H", 0.3333, 0.0, 0.3405], ["H", 0.1667, 0.1667, 0.3405], ["H", 0.3333, 0.5, 0.3405], ["H", 0.5, 0.8333, 0.3405], ["H", 0.5, 0.3333, 0.3405], ["H", 0.6667, 0.6667, 0.3405], ["H", 0.8333, 0.0, 0.3405], ["H", 0.6667, 0.1667, 0.3405], ["H", 0.8333, 0.5, 0.3405], ["H", 0.0, 0.8333, 0.3405], ["H", 0.0, 0.3333, 0.3405], ["Si", 0.0008, 0.5023, 0.0001], ["Si", 0.167, 0.8422, 0.0003], ["Si", 0.9963, 0.0014, 0.9991], ["Si", 0.1641, 0.3388, 0.9983], ["Si", 0.3369, 0.6729, 0.9995], ["Si", 0.3358, 0.1706, 0.0005], ["Si", 0.4968, 0.4995, 0.0001], ["Si", 0.665, 0.8399, 0.0001], ["Si", 0.4963, 0.0019, 0.0], ["Si", 0.6681, 0.3393, 0.0004], ["Si", 0.8367, 0.6728, 0.9993], ["Si", 0.835, 0.1711, 0.0013], ["C", 0.1681, 0.6723, 0.0124], ["C", 0.3335, 0.0042, 0.0146], ["C", 0.1658, 0.1702, 0.0118], ["C", 0.3321, 0.5031, 0.0129], ["C", 0.4997, 0.8377, 0.0143], ["C", 0.501, 0.3366, 0.0145], ["C", 0.666, 0.6698, 0.0121], ["C", 0.8329, 0.0028, 0.0142], ["C", 0.6657, 0.17, 0.0128], ["C", 0.8348, 0.5049, 0.0133], ["C", 0.9995, 0.8377, 0.014], ["C", 0.0004, 0.337, 0.0145], ["Si", 0.1671, 0.6678, 0.0543], ["Si", 0.3333, 0.0006, 0.0551], ["Si", 0.1662, 0.1673, 0.054], ["Si", 0.3328, 0.5003, 0.0544], ["Si", 0.4999, 0.834, 0.055], ["Si", 0.5001, 0.3338, 0.0551], ["Si", 0.6666, 0.6672, 0.0542], ["Si", 0.8334, 0.0003, 0.055], ["Si", 0.6662, 0.1671, 0.0546], ["Si", 0.8336, 0.501, 0.0547], ["Si", 0.9999, 0.8342, 0.0548], ["Si", 0.0004, 0.3339, 0.055], ["C", 0.1667, 0.5, 0.0684], ["C", 0.3333, 0.8333, 0.0684], ["C", 0.1667, 1.0, 0.0684], ["C", 0.3333, 0.3333, 0.0684], ["C", 0.5, 0.6667, 0.0684], ["C", 0.5, 0.1667, 0.0684], ["C", 0.6667, 0.5, 0.0684], ["C", 0.8333, 0.8333, 0.0684], ["C", 0.6667, 1.0, 0.0684], ["C", 0.8333, 0.3333, 0.0684], ["C", 0.0, 0.6667, 0.0684], ["C", 0.0, 0.1667, 0.0684], ["Si", 0.1667, 0.5, 0.1097], ["Si", 0.3333, 0.8333, 0.1097], ["Si", 0.1667, 1.0, 0.1097], ["Si", 0.3333, 0.3333, 0.1097], ["Si", 0.5, 0.6667, 0.1097], ["Si", 0.5, 0.1667, 0.1097], ["Si", 0.6667, 0.5, 0.1097], ["Si", 0.8333, 0.8333, 0.1097], ["Si", 0.6667, 1.0, 0.1097], ["Si", 0.8333, 0.3333, 0.1097], ["Si", 0.0, 0.6667, 0.1097], ["Si", 0.0, 0.1667, 0.1097], ["C", 0.1667, 0.6667, 0.1234], ["C", 0.3333, 0.0, 0.1234], ["C", 0.1667, 0.1667, 0.1234], ["C", 0.3333, 0.5, 0.1234], ["C", 0.5, 0.8333, 0.1234], ["C", 0.5, 0.3333, 0.1234], ["C", 0.6667, 0.6667, 0.1234], ["C", 0.8333, 0.0, 0.1234], ["C", 0.6667, 0.1667, 0.1234], ["C", 0.8333, 0.5, 0.1234], ["C", 0.0, 0.8333, 0.1234], ["C", 0.0, 0.3333, 0.1234], ["Si", 0.1667, 0.6667, 0.1645], ["Si", 0.3333, 0.0, 0.1645], ["Si", 0.1667, 0.1667, 0.1645], ["Si", 0.3333, 0.5, 0.1645], ["Si", 0.5, 0.8333, 0.1645], ["Si", 0.5, 0.3333, 0.1645], ["Si", 0.6667, 0.6667, 0.1645], ["Si", 0.8333, 0.0, 0.1645], ["Si", 0.6667, 0.1667, 0.1645], ["Si", 0.8333, 0.5, 0.1645], ["Si", 0.0, 0.8333, 0.1645], ["Si", 0.0, 0.3333, 0.1645], ["C", 1.0, 0.5, 0.1781], ["C", 0.1667, 0.8333, 0.1781], ["C", 0.0, 0.0, 0.1781], ["C", 0.1667, 0.3333, 0.1781], ["C", 0.3333, 0.6667, 0.1781], ["C", 0.3333, 0.1667, 0.1781], ["C", 0.5, 0.5, 0.1781], ["C", 0.6667, 0.8333, 0.1781], ["C", 0.5, 1.0, 0.1781], ["C", 0.6667, 0.3333, 0.1781], ["C", 0.8333, 0.6667, 0.1781], ["C", 0.8333, 0.1667, 0.1781], ["Si", 1.0, 0.5, 0.2194], ["Si", 0.1667, 0.8333, 0.2194], ["Si", 0.0, 0.0, 0.2194], ["Si", 0.1667, 0.3333, 0.2194], ["Si", 0.3333, 0.6667, 0.2194], ["Si", 0.3333, 0.1667, 0.2194], ["Si", 0.5, 0.5, 0.2194], ["Si", 0.6667, 0.8333, 0.2194], ["Si", 0.5, 1.0, 0.2194], ["Si", 0.6667, 0.3333, 0.2194], ["Si", 0.8333, 0.6667, 0.2194], ["Si", 0.8333, 0.1667, 0.2194], ["C", 0.1667, 0.6667, 0.2331], ["C", 0.3333, 0.0, 0.2331], ["C", 0.1667, 0.1667, 0.2331], ["C", 0.3333, 0.5, 0.2331], ["C", 0.5, 0.8333, 0.2331], ["C", 0.5, 0.3333, 0.2331], ["C", 0.6667, 0.6667, 0.2331], ["C", 0.8333, 0.0, 0.2331], ["C", 0.6667, 0.1667, 0.2331], ["C", 0.8333, 0.5, 0.2331], ["C", 0.0, 0.8333, 0.2331], ["C", 0.0, 0.3333, 0.2331], ["H", 0.1667, 0.6667, 0.2564], ["H", 0.3333, 0.0, 0.2564], ["H", 0.1667, 0.1667, 0.2564], ["H", 0.3333, 0.5, 0.2564], ["H", 0.5, 0.8333, 0.2564], ["H", 0.5, 0.3333, 0.2564], ["H", 0.6667, 0.6667, 0.2564], ["H", 0.8333, 0.0, 0.2564], ["H", 0.6667, 0.1667, 0.2564], ["H", 0.8333, 0.5, 0.2564], ["H", 0.0, 0.8333, 0.2564], ["H", 0.0, 0.3333, 0.2564], ["O", 0.9722, 0.2876, 0.6805], ["O", 0.3547, 0.5808, 0.778], ["Ta", 0.5456, 0.3036, 0.776], ["O", 0.616, 0.5088, 0.9112], ["O", 0.6336, 0.5977, 0.852], ["O", 0.2813, 0.9041, 0.7427], ["Nb", 0.5276, 0.1422, 0.841], ["O", 0.368, 0.8778, 0.9164], ["O", 0.8825, 0.4064, 0.911], ["O", 0.9264, 0.3302, 0.7641], ["Nb", 0.0402, 0.177, 0.6637], ["Ta", 0.7135, 0.4922, 0.83], ["O", 0.6692, 0.3065, 0.8093], ["O", 0.8452, 0.1727, 0.9658], ["Nb", 0.8386, 0.0381, 0.9357], ["Nb", 0.1693, 0.7772, 0.7131], ["O", 0.8343, 0.6961, 0.631], ["O", 0.8537, 0.5068, 0.8567], ["N", 0.814, 0.4177, 0.6923], ["O", 0.15, 0.3093, 0.6325], ["N", 0.8349, 0.6287, 0.8011], ["Ta", 0.7757, 0.1597, 0.768], ["O", 0.668, 0.3541, 0.9643], ["Nb", 0.4862, 0.6186, 0.8093], ["O", 0.2034, 0.2219, 0.6859], ["O", 0.1286, 0.8864, 0.6874], ["Nb", 0.9778, 0.8135, 0.9324], ["O", 0.6696, 0.4445, 0.7503], ["O", 0.5256, 0.4455, 0.8023], ["O", 0.3616, 0.6901, 0.964], ["Ta", 0.7718, 0.5423, 0.713], ["O", 0.1525, 0.3513, 0.9631], ["O", 0.4712, 0.9913, 0.6343], ["O", 0.8773, 0.7005, 0.8941], ["N", 0.7512, 0.7394, 0.7426], ["O", 0.3237, 0.8241, 0.6848], ["N", 0.6337, 0.7755, 0.6822], ["O", 0.822, 0.6904, 0.6852], ["O", 0.4947, 0.7574, 0.734], ["O", 0.4941, 0.5183, 0.6344], ["Ta", 0.3125, 0.9712, 0.6596], ["O", 0.6618, 0.0982, 0.8553], ["O", 0.536, 0.7109, 0.9094], ["O", 0.2173, 0.8318, 0.8017], ["O", 0.3162, 0.1298, 0.6341], ["O", 0.8419, 0.1752, 0.6339], ["Nb", 0.987, 0.5758, 0.8891], ["O", 0.7197, 0.8691, 0.8634], ["O", 0.7922, 0.0812, 0.8046], ["N", 0.6512, 0.7848, 0.8015], ["O", 0.4975, 0.9628, 0.8129], ["O", 0.1741, 0.596, 0.7261], ["O", 0.9739, 0.1984, 0.9156], ["Nb", 0.4639, 0.6468, 0.6591], ["Ta", 0.6485, 0.9303, 0.8286], ["O", 0.3571, 0.9732, 0.8581], ["O", 0.995, 0.4996, 0.6334], ["O", 0.3696, 0.1912, 0.7507], ["Nb", 0.3236, 0.566, 0.7357], ["O", 0.3843, 0.1361, 0.804], ["O", 0.2991, 0.3816, 0.7339], ["Nb", 0.3723, 0.2707, 0.7096], ["O", 0.3546, 0.5566, 0.6903], ["Nb", 0.5394, 0.3697, 0.9381], ["O", 0.4751, 0.9893, 0.9644], ["O", 0.1439, 0.6731, 0.8597], ["O", 0.0654, 0.9431, 0.7745], ["O", 0.1708, 0.838, 0.6321], ["O", 0.3566, 0.176, 0.9649], ["O", 0.343, 0.6741, 0.6323], ["Nb", 0.6927, 0.7126, 0.8866], ["O", 0.8558, 0.6888, 0.9637], ["O", 0.4556, 0.1917, 0.9161], ["O", 0.5464, 0.4295, 0.7012], ["O", 0.8337, 0.8687, 0.9175], ["O", 0.1681, 0.8736, 0.9652], ["O", 0.9053, 0.9928, 0.6843], ["O", 0.6604, 0.8611, 0.9646], ["Nb", 0.0368, 0.3908, 0.9335], ["O", 0.4875, 0.4762, 0.9646], ["O", 0.7745, 0.0405, 0.737], ["O", 0.0028, 0.4923, 0.965], ["Nb", 0.3265, 0.0146, 0.9349], ["O", 0.3924, 0.1245, 0.69], ["O", 0.0639, 0.7042, 0.9218], ["Nb", 0.8154, 0.8241, 0.6591], ["Nb", 0.8988, 0.7417, 0.767], ["O", 0.5559, 0.3092, 0.8569], ["O", 0.6639, 0.9987, 0.92], ["Nb", 0.4922, 0.8227, 0.9348], ["O", 0.1549, 0.9858, 0.9182], ["O", 0.6933, 0.3293, 0.6338], ["O", 0.6644, 0.8221, 0.6309], ["O", 0.9733, 0.9876, 0.9633], ["O", 0.6023, 0.1661, 0.7621], ["O", 0.981, 0.9994, 0.6332], ["N", 0.9638, 0.6688, 0.7348], ["Nb", 0.6879, 0.8472, 0.7222], ["Nb", 0.8549, 0.3538, 0.6577], ["N", 0.4285, 0.7191, 0.8378], ["Ta", 0.2574, 0.9899, 0.777], ["Ta", 0.3025, 0.802, 0.8367], ["O", 0.1505, 0.5224, 0.9073]]}, "structure_after_r2scan": {"lattice_angstrom": [[9.228, 5.328, 0.0], [-9.228, 5.328, 0.0], [0.0, 0.0, 45.911]], "sites_fractional": [["Si", 0.0004, 0.4992, 0.5966], ["Si", 0.1656, 0.8321, 0.5965], ["Si", 0.9982, 0.9982, 0.5965], ["Si", 0.1639, 0.3277, 0.5967], ["Si", 0.3334, 0.6656, 0.5967], ["Si", 0.3293, 0.1575, 0.5988], ["Si", 0.4985, 0.4995, 0.598], ["Si", 0.6658, 0.8301, 0.5958], ["Si", 0.4953, 0.9963, 0.5979], ["Si", 0.6691, 0.3306, 0.5981], ["Si", 0.833, 0.669, 0.5959], ["Si", 0.8316, 0.1635, 0.5974], ["C", 0.1664, 0.6651, 0.5837], ["C", 0.3323, 0.997, 0.5826], ["C", 0.1666, 0.1632, 0.5835], ["C", 0.3312, 0.4968, 0.5838], ["C", 0.4996, 0.8326, 0.5835], ["C", 0.4989, 0.3304, 0.5863], ["C", 0.6637, 0.6629, 0.5825], ["C", 0.832, 0.9983, 0.5832], ["C", 0.6642, 0.1627, 0.5841], ["C", 0.8331, 0.4999, 0.5838], ["C", 0.0005, 0.8335, 0.5828], ["C", 0.9985, 0.3313, 0.5833], ["Si", 0.1666, 0.6663, 0.5422], ["Si", 0.3332, 0.9997, 0.5421], ["Si", 0.1668, 0.1656, 0.5423], ["Si", 0.333, 0.4993, 0.5424], ["Si", 0.5, 0.8336, 0.5422], ["Si", 0.4997, 0.3326, 0.5432], ["Si", 0.6657, 0.6656, 0.5419], ["Si", 0.833, 0.9999, 0.5421], ["Si", 0.6658, 0.1655, 0.5426], ["Si", 0.8331, 0.4998, 0.5424], ["Si", 0.0005, 0.8339, 0.5419], ["Si", 0.9996, 0.3329, 0.5422], ["C", 0.1667, 0.5, 0.5285], ["C", 0.3333, 0.8333, 0.5285], ["C", 0.1667, 1.0, 0.5285], ["C", 0.3333, 0.3333, 0.5285], ["C", 0.5, 0.6667, 0.5285], ["C", 0.5, 0.1667, 0.5285], ["C", 0.6667, 0.5, 0.5285], ["C", 0.8333, 0.8333, 0.5285], ["C", 0.6667, 1.0, 0.5285], ["C", 0.8333, 0.3333, 0.5285], ["C", 0.0, 0.6667, 0.5285], ["C", 0.0, 0.1667, 0.5285], ["Si", 0.1667, 0.5, 0.4872], ["Si", 0.3333, 0.8333, 0.4872], ["Si", 0.1667, 1.0, 0.4872], ["Si", 0.3333, 0.3333, 0.4872], ["Si", 0.5, 0.6667, 0.4872], ["Si", 0.5, 0.1667, 0.4872], ["Si", 0.6667, 0.5, 0.4872], ["Si", 0.8333, 0.8333, 0.4872], ["Si", 0.6667, 1.0, 0.4872], ["Si", 0.8333, 0.3333, 0.4872], ["Si", 0.0, 0.6667, 0.4872], ["Si", 0.0, 0.1667, 0.4872], ["C", 0.1667, 0.6667, 0.4735], ["C", 0.3333, 0.0, 0.4735], ["C", 0.1667, 0.1667, 0.4735], ["C", 0.3333, 0.5, 0.4735], ["C", 0.5, 0.8333, 0.4735], ["C", 0.5, 0.3333, 0.4735], ["C", 0.6667, 0.6667, 0.4735], ["C", 0.8333, 0.0, 0.4735], ["C", 0.6667, 0.1667, 0.4735], ["C", 0.8333, 0.5, 0.4735], ["C", 0.0, 0.8333, 0.4735], ["C", 0.0, 0.3333, 0.4735], ["Si", 0.1667, 0.6667, 0.4324], ["Si", 0.3333, 0.0, 0.4324], ["Si", 0.1667, 0.1667, 0.4324], ["Si", 0.3333, 0.5, 0.4324], ["Si", 0.5, 0.8333, 0.4324], ["Si", 0.5, 0.3333, 0.4324], ["Si", 0.6667, 0.6667, 0.4324], ["Si", 0.8333, 0.0, 0.4324], ["Si", 0.6667, 0.1667, 0.4324], ["Si", 0.8333, 0.5, 0.4324], ["Si", 0.0, 0.8333, 0.4324], ["Si", 0.0, 0.3333, 0.4324], ["C", 1.0, 0.5, 0.4188], ["C", 0.1667, 0.8333, 0.4188], ["C", 0.0, 0.0, 0.4188], ["C", 0.1667, 0.3333, 0.4188], ["C", 0.3333, 0.6667, 0.4188], ["C", 0.3333, 0.1667, 0.4188], ["C", 0.5, 0.5, 0.4188], ["C", 0.6667, 0.8333, 0.4188], ["C", 0.5, 1.0, 0.4188], ["C", 0.6667, 0.3333, 0.4188], ["C", 0.8333, 0.6667, 0.4188], ["C", 0.8333, 0.1667, 0.4188], ["Si", 1.0, 0.5, 0.3775], ["Si", 0.1667, 0.8333, 0.3775], ["Si", 0.0, 0.0, 0.3775], ["Si", 0.1667, 0.3333, 0.3775], ["Si", 0.3333, 0.6667, 0.3775], ["Si", 0.3333, 0.1667, 0.3775], ["Si", 0.5, 0.5, 0.3775], ["Si", 0.6667, 0.8333, 0.3775], ["Si", 0.5, 1.0, 0.3775], ["Si", 0.6667, 0.3333, 0.3775], ["Si", 0.8333, 0.6667, 0.3775], ["Si", 0.8333, 0.1667, 0.3775], ["C", 0.1667, 0.6667, 0.3638], ["C", 0.3333, 0.0, 0.3638], ["C", 0.1667, 0.1667, 0.3638], ["C", 0.3333, 0.5, 0.3638], ["C", 0.5, 0.8333, 0.3638], ["C", 0.5, 0.3333, 0.3638], ["C", 0.6667, 0.6667, 0.3638], ["C", 0.8333, 0.0, 0.3638], ["C", 0.6667, 0.1667, 0.3638], ["C", 0.8333, 0.5, 0.3638], ["C", 0.0, 0.8333, 0.3638], ["C", 0.0, 0.3333, 0.3638], ["H", 0.1667, 0.6667, 0.3405], ["H", 0.3333, 0.0, 0.3405], ["H", 0.1667, 0.1667, 0.3405], ["H", 0.3333, 0.5, 0.3405], ["H", 0.5, 0.8333, 0.3405], ["H", 0.5, 0.3333, 0.3405], ["H", 0.6667, 0.6667, 0.3405], ["H", 0.8333, 0.0, 0.3405], ["H", 0.6667, 0.1667, 0.3405], ["H", 0.8333, 0.5, 0.3405], ["H", 0.0, 0.8333, 0.3405], ["H", 0.0, 0.3333, 0.3405], ["Si", 0.0014, 0.4996, 0.9997], ["Si", 0.1671, 0.8393, 0.0003], ["Si", 0.9971, 0.999, 0.9992], ["Si", 0.1656, 0.3364, 0.9988], ["Si", 0.3378, 0.6703, 0.9994], ["Si", 0.3363, 0.1685, 0.0003], ["Si", 0.4974, 0.4972, 0.9998], ["Si", 0.6658, 0.8375, 0.0001], ["Si", 0.4967, 0.9993, 0.9999], ["Si", 0.6688, 0.3372, 0.0003], ["Si", 0.8376, 0.6704, 0.9994], ["Si", 0.8359, 0.1691, 0.001], ["C", 0.1686, 0.67, 0.0121], ["C", 0.3338, 0.0022, 0.0143], ["C", 0.1667, 0.168, 0.0118], ["C", 0.3333, 0.5013, 0.013], ["C", 0.5004, 0.8357, 0.0142], ["C", 0.5016, 0.3346, 0.0143], ["C", 0.6668, 0.6678, 0.0118], ["C", 0.8335, 0.0012, 0.014], ["C", 0.6664, 0.1679, 0.0125], ["C", 0.8356, 0.5028, 0.0131], ["C", 0.0001, 0.8357, 0.014], ["C", 0.0009, 0.3347, 0.0144], ["Si", 0.1672, 0.6672, 0.0542], ["Si", 0.3334, 0.0002, 0.055], ["Si", 0.1664, 0.1667, 0.0541], ["Si", 0.3331, 0.5001, 0.0544], ["Si", 0.4999, 0.8337, 0.0549], ["Si", 0.5002, 0.3334, 0.055], ["Si", 0.6667, 0.6668, 0.0542], ["Si", 0.8335, 0.0, 0.0549], ["Si", 0.6663, 0.1667, 0.0545], ["Si", 0.8338, 0.5005, 0.0546], ["Si", 0.9999, 0.8338, 0.0548], ["Si", 0.0004, 0.3335, 0.055], ["C", 0.1667, 0.5, 0.0684], ["C", 0.3333, 0.8333, 0.0684], ["C", 0.1667, 1.0, 0.0684], ["C", 0.3333, 0.3333, 0.0684], ["C", 0.5, 0.6667, 0.0684], ["C", 0.5, 0.1667, 0.0684], ["C", 0.6667, 0.5, 0.0684], ["C", 0.8333, 0.8333, 0.0684], ["C", 0.6667, 1.0, 0.0684], ["C", 0.8333, 0.3333, 0.0684], ["C", 0.0, 0.6667, 0.0684], ["C", 0.0, 0.1667, 0.0684], ["Si", 0.1667, 0.5, 0.1097], ["Si", 0.3333, 0.8333, 0.1097], ["Si", 0.1667, 1.0, 0.1097], ["Si", 0.3333, 0.3333, 0.1097], ["Si", 0.5, 0.6667, 0.1097], ["Si", 0.5, 0.1667, 0.1097], ["Si", 0.6667, 0.5, 0.1097], ["Si", 0.8333, 0.8333, 0.1097], ["Si", 0.6667, 1.0, 0.1097], ["Si", 0.8333, 0.3333, 0.1097], ["Si", 0.0, 0.6667, 0.1097], ["Si", 0.0, 0.1667, 0.1097], ["C", 0.1667, 0.6667, 0.1234], ["C", 0.3333, 0.0, 0.1234], ["C", 0.1667, 0.1667, 0.1234], ["C", 0.3333, 0.5, 0.1234], ["C", 0.5, 0.8333, 0.1234], ["C", 0.5, 0.3333, 0.1234], ["C", 0.6667, 0.6667, 0.1234], ["C", 0.8333, 0.0, 0.1234], ["C", 0.6667, 0.1667, 0.1234], ["C", 0.8333, 0.5, 0.1234], ["C", 0.0, 0.8333, 0.1234], ["C", 0.0, 0.3333, 0.1234], ["Si", 0.1667, 0.6667, 0.1645], ["Si", 0.3333, 0.0, 0.1645], ["Si", 0.1667, 0.1667, 0.1645], ["Si", 0.3333, 0.5, 0.1645], ["Si", 0.5, 0.8333, 0.1645], ["Si", 0.5, 0.3333, 0.1645], ["Si", 0.6667, 0.6667, 0.1645], ["Si", 0.8333, 0.0, 0.1645], ["Si", 0.6667, 0.1667, 0.1645], ["Si", 0.8333, 0.5, 0.1645], ["Si", 0.0, 0.8333, 0.1645], ["Si", 0.0, 0.3333, 0.1645], ["C", 1.0, 0.5, 0.1781], ["C", 0.1667, 0.8333, 0.1781], ["C", 0.0, 0.0, 0.1781], ["C", 0.1667, 0.3333, 0.1781], ["C", 0.3333, 0.6667, 0.1781], ["C", 0.3333, 0.1667, 0.1781], ["C", 0.5, 0.5, 0.1781], ["C", 0.6667, 0.8333, 0.1781], ["C", 0.5, 1.0, 0.1781], ["C", 0.6667, 0.3333, 0.1781], ["C", 0.8333, 0.6667, 0.1781], ["C", 0.8333, 0.1667, 0.1781], ["Si", 1.0, 0.5, 0.2194], ["Si", 0.1667, 0.8333, 0.2194], ["Si", 0.0, 0.0, 0.2194], ["Si", 0.1667, 0.3333, 0.2194], ["Si", 0.3333, 0.6667, 0.2194], ["Si", 0.3333, 0.1667, 0.2194], ["Si", 0.5, 0.5, 0.2194], ["Si", 0.6667, 0.8333, 0.2194], ["Si", 0.5, 1.0, 0.2194], ["Si", 0.6667, 0.3333, 0.2194], ["Si", 0.8333, 0.6667, 0.2194], ["Si", 0.8333, 0.1667, 0.2194], ["C", 0.1667, 0.6667, 0.2331], ["C", 0.3333, 0.0, 0.2331], ["C", 0.1667, 0.1667, 0.2331], ["C", 0.3333, 0.5, 0.2331], ["C", 0.5, 0.8333, 0.2331], ["C", 0.5, 0.3333, 0.2331], ["C", 0.6667, 0.6667, 0.2331], ["C", 0.8333, 0.0, 0.2331], ["C", 0.6667, 0.1667, 0.2331], ["C", 0.8333, 0.5, 0.2331], ["C", 0.0, 0.8333, 0.2331], ["C", 0.0, 0.3333, 0.2331], ["H", 0.1667, 0.6667, 0.2564], ["H", 0.3333, 0.0, 0.2564], ["H", 0.1667, 0.1667, 0.2564], ["H", 0.3333, 0.5, 0.2564], ["H", 0.5, 0.8333, 0.2564], ["H", 0.5, 0.3333, 0.2564], ["H", 0.6667, 0.6667, 0.2564], ["H", 0.8333, 0.0, 0.2564], ["H", 0.6667, 0.1667, 0.2564], ["H", 0.8333, 0.5, 0.2564], ["H", 0.0, 0.8333, 0.2564], ["H", 0.0, 0.3333, 0.2564], ["O", 0.9814, 0.2843, 0.6795], ["O", 0.3676, 0.5648, 0.7788], ["Ta", 0.5583, 0.2878, 0.7753], ["O", 0.6146, 0.4974, 0.9109], ["O", 0.6443, 0.5842, 0.8513], ["O", 0.2968, 0.8956, 0.7423], ["Nb", 0.5404, 0.1278, 0.8409], ["O", 0.3694, 0.8689, 0.9163], ["O", 0.8874, 0.3977, 0.9108], ["O", 0.9445, 0.3179, 0.7647], ["Nb", 0.0524, 0.1753, 0.6638], ["Ta", 0.7268, 0.4779, 0.8296], ["O", 0.6849, 0.2941, 0.8089], ["O", 0.8489, 0.1698, 0.9653], ["Nb", 0.8409, 0.03, 0.936], ["Nb", 0.18, 0.7702, 0.7126], ["O", 0.835, 0.6935, 0.6308], ["O", 0.8683, 0.5013, 0.8567], ["N", 0.8226, 0.4143, 0.6914], ["O", 0.1536, 0.3067, 0.6321], ["N", 0.8472, 0.6114, 0.8001], ["Ta", 0.7921, 0.1485, 0.7686], ["O", 0.669, 0.3496, 0.9639], ["Nb", 0.4989, 0.6021, 0.8102], ["O", 0.2182, 0.2202, 0.6854], ["O", 0.1409, 0.8863, 0.6884], ["Nb", 0.9819, 0.8071, 0.9328], ["O", 0.6755, 0.4256, 0.7487], ["O", 0.5414, 0.4311, 0.8019], ["O", 0.3638, 0.6839, 0.9637], ["Ta", 0.7802, 0.537, 0.7125], ["O", 0.1568, 0.3468, 0.9633], ["O", 0.4736, 0.9886, 0.6338], ["O", 0.8803, 0.6916, 0.8939], ["N", 0.7585, 0.7207, 0.7429], ["O", 0.3267, 0.8142, 0.6833], ["N", 0.6417, 0.7716, 0.6833], ["O", 0.8334, 0.6906, 0.6854], ["O", 0.5025, 0.7457, 0.7355], ["O", 0.4951, 0.5159, 0.6343], ["Ta", 0.3162, 0.9687, 0.6589], ["O", 0.6739, 0.0839, 0.855], ["O", 0.5407, 0.7049, 0.9092], ["O", 0.2304, 0.8149, 0.8008], ["O", 0.3163, 0.1255, 0.634], ["O", 0.8393, 0.1696, 0.6334], ["Nb", 0.9987, 0.5659, 0.8894], ["O", 0.7306, 0.8541, 0.863], ["O", 0.804, 0.0638, 0.8045], ["N", 0.6613, 0.7676, 0.8012], ["O", 0.5107, 0.951, 0.8127], ["O", 0.1872, 0.5912, 0.7268], ["O", 0.9792, 0.1894, 0.9159], ["Nb", 0.4688, 0.6457, 0.659], ["Ta", 0.6578, 0.9122, 0.8284], ["O", 0.3672, 0.9604, 0.8573], ["O", 0.9973, 0.4948, 0.633], ["O", 0.3815, 0.1797, 0.7502], ["Nb", 0.3315, 0.5547, 0.7366], ["O", 0.3986, 0.1213, 0.8033], ["O", 0.3098, 0.3718, 0.7338], ["Nb", 0.3857, 0.266, 0.7094], ["O", 0.3652, 0.5545, 0.6908], ["Nb", 0.5364, 0.3605, 0.9387], ["O", 0.4757, 0.9849, 0.9641], ["O", 0.1573, 0.6625, 0.8595], ["O", 0.0783, 0.9322, 0.7752], ["O", 0.1706, 0.8359, 0.6321], ["O", 0.3577, 0.172, 0.9645], ["O", 0.3453, 0.6703, 0.6324], ["Nb", 0.699, 0.6974, 0.8867], ["O", 0.8591, 0.6841, 0.9636], ["O", 0.4575, 0.1823, 0.916], ["O", 0.5561, 0.4267, 0.6999], ["O", 0.8364, 0.8599, 0.9177], ["O", 0.168, 0.8676, 0.9649], ["O", 0.9192, 0.9911, 0.6839], ["O", 0.6625, 0.8567, 0.9644], ["Nb", 0.0394, 0.3803, 0.9344], ["O", 0.4877, 0.4725, 0.9642], ["O", 0.7895, 0.0267, 0.738], ["O", 0.0037, 0.4866, 0.9645], ["Nb", 0.3304, 0.0068, 0.9351], ["O", 0.4059, 0.1218, 0.6892], ["O", 0.0663, 0.695, 0.9216], ["Nb", 0.8216, 0.8216, 0.6592], ["Nb", 0.912, 0.7317, 0.767], ["O", 0.5707, 0.2971, 0.8561], ["O", 0.6671, 0.9916, 0.9197], ["Nb", 0.4957, 0.814, 0.9346], ["O", 0.1566, 0.9761, 0.9179], ["O", 0.6966, 0.3286, 0.6335], ["O", 0.6657, 0.8195, 0.6316], ["O", 0.975, 0.9834, 0.9633], ["O", 0.6177, 0.1531, 0.7618], ["O", 0.9851, 0.9975, 0.6327], ["N", 0.9747, 0.6603, 0.7343], ["Nb", 0.6946, 0.8327, 0.7238], ["Nb", 0.8572, 0.3464, 0.6564], ["N", 0.4444, 0.7097, 0.8378], ["Ta", 0.2694, 0.9754, 0.7768], ["Ta", 0.3138, 0.7893, 0.8364], ["O", 0.1551, 0.5112, 0.9078]]}, "definitions": "The barrier for holes is the channel's valence edge less the insulator's, and that for electrons is the insulator's conduction edge less the channel's. By our own rule, the glass's valence edge passes over one filled level for every 20 anions, which in oxides usually puts it 0.2 to 0.7 eV under the highest, and with nitrogen can put it further. Its conduction edge passes over up to as many empty levels that are spread over fewer than ten atoms.", "run_times": ["r²SCAN and HSE06 on the channel's crystal (8 atoms): 8 s on 16 vCPUs (Intel Xeon).", "melt, quench and vibrations of the glass with PET-MAD, 6 runs (101 atoms): 1,889 to 2,760 s each on 4 vCPUs (AMD EPYC).", "r²SCAN relaxation of the glass in the DFT code, 6 runs (101 atoms): 226 to 754 s each on 16 vCPUs (Intel Xeon).", "levels of the glass in the DFT code, once with HSE06 and twice with dielectric-dependent PBE0, 6 runs (101 atoms): 436 to 620 s each on 16 vCPUs (Intel Xeon).", "melt and quench of the insulator on the channel with PET-MAD, 10 runs (271 atoms): 538 to 1,910 s each on 16 vCPUs (AMD EPYC, Intel Xeon).", "r²SCAN relaxation of the stack in the DFT code, 10 runs (367 atoms): 286 to 766 s each on 16 vCPUs (Intel Xeon)."]}